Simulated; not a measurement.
{"material": "amorphous Si₈₂Al₁₀P₈ oxide", "nominal_atomic_percent": {"Al": 3.34, "O": 66.56, "P": 2.68, "Si": 27.42}, "how_its_cells_were_made": "The learned potential PET-MAD-S 1.6 cooled 6 melts of about 100 atoms (starting temperature 4100 to 4500 K) at 91 to 99 K/ps, with its pressure corrected to DFT's, to 45% of their starting temperature, and then to 300 K in a few ps. VASP, in r²SCAN+rVV10 without spin, then relaxed each glass's atoms and volume at 0 K. Springs kept the hot anions from pairing. So fast a quench leaves more disorder than a real glass has, and the composition may really crystallise or unmix.", "cell": "Number 5 of 6. One cell's values scatter about the glass's.", "atoms_in_the_cell": {"Al": 4, "O": 67, "P": 2, "Si": 28}, "structure": {"method": "A learned potential's quench, last relaxed in r²SCAN+rVV10 by our DFT code.", "cubic_cell_side_angstrom": 11.454, "positions_angstrom": {"Al": [[10.79, 11.31, 9.67], [2.14, 7.65, 7.22], [4.04, 5.34, 3.3], [0.3, 3.69, 6.82]], "O": [[1.03, 5.55, 4.34], [7.7, 8.88, 0.67], [1.71, 6.34, 8.36], [9.94, 4.93, 4.16], [6.49, 9.85, 8.79], [7.47, 5.56, 4.08], [9.82, 1.24, 9.75], [8.15, 2.15, 0.09], [1.63, 8.01, 2.86], [2.45, 10.78, 10.27], [10.06, 3.57, 7.19], [8.36, 3.92, 2.15], [4.95, 0.35, 3.28], [3.16, 1.86, 10.32], [10.85, 7.51, 4.29], [0.63, 10.6, 1.41], [3.66, 11.37, 5.48], [10.38, 2.48, 1.53], [5.64, 7.25, 8.2], [9.89, 6.84, 11.06], [9.65, 5.59, 8.81], [5.05, 0.15, 9.95], [6.64, 7.63, 5.46], [2.94, 0.07, 7.89], [1.63, 3.77, 7.82], [5.51, 0.4, 7.34], [5.8, 5.35, 6.34], [2.68, 10.63, 3.15], [6.75, 6.49, 1.15], [5.26, 4.38, 2.6], [4.75, 9.35, 4.36], [2.27, 4.39, 10.24], [0.83, 1.14, 2.9], [10.56, 8.53, 1.52], [4.3, 8.71, 9.9], [0.86, 3.22, 5.22], [2.81, 5.91, 2.12], [0.49, 11.23, 8.49], [8.37, 5.76, 6.53], [8.01, 11.09, 10.79], [0.34, 10.02, 3.95], [6.01, 4.16, 0.06], [5.06, 8.5, 0.98], [3.02, 4.16, 4.2], [5.75, 2.03, 1.46], [1.46, 8.19, 5.64], [1.92, 9.04, 8.25], [9.36, 10.79, 1.52], [0.55, 6.45, 1.22], [7.28, 1.18, 9.04], [4.69, 6.79, 3.88], [4.02, 5.02, 8.31], [3.62, 6.96, 6.58], [10.67, 10.05, 10.78], [7.49, 5.85, 10.22], [0.98, 3.67, 2.77], [6.63, 11.07, 1.55], [4.45, 9.48, 7.3], [1.25, 2.48, 0.48], [9.48, 4.32, 11.2], [10.98, 5.69, 6.43], [4.8, 6.39, 10.91], [3.58, 3.46, 0.89], [6.71, 8.34, 3.03], [9.38, 6.29, 2.12], [4.03, 0.16, 0.81], [2.61, 7.75, 0.48]], "P": [[1.52, 4.08, 4.15], [1.92, 7.04, 1.69]], "Si": [[4.15, 11.05, 6.97], [9.1, 5.63, 10.32], [10.67, 10.01, 0.92], [6.56, 8.06, 1.47], [0.74, 8.47, 4.27], [7.06, 6.06, 5.6], [10.41, 7.01, 1.11], [3.64, 0.35, 10.68], [5.32, 0.53, 1.73], [0.49, 2.37, 1.89], [5.64, 8.02, 4.22], [7.92, 10.48, 0.81], [2.56, 3.1, 11.16], [4.02, 10.75, 4.05], [2.4, 4.92, 8.67], [10.97, 5.99, 4.81], [8.7, 5.18, 3.11], [9.09, 3.21, 0.87], [4.16, 7.85, 11.25], [8.32, 1.14, 10.28], [6.15, 0.03, 8.79], [1.14, 10.99, 2.89], [5.26, 8.79, 8.54], [5.15, 3.51, 1.29], [9.62, 5.11, 7.28], [4.74, 6.13, 7.35], [6.25, 5.72, 11.26], [1.93, 10.55, 8.71]]}}, "density": {"method": "The volume that VASP's r²SCAN+rVV10 gave after the learned potential's quench.", "known_error": "It was 4% from the measured density (root mean square) in 45 oxide glasses and dense films.", "g_per_cm3": 2.24}, "thermal_conductivity": {"method": "Calculated by the harmonic theory of Allen and Feldman, in r²SCAN+rVV10 without spin, by our plane-wave PAW DFT code. That relaxed the cell's atoms again at its volume, to 0.003 eV/Å, and found its force constants by perturbation theory, at 500 eV and Γ. They were interpolated to 4×4×4 wavevectors, with the long-ranged forces of the Born charges. A mode's diffusivity sums its couplings to the others by the heat flux, and we gave that sum's delta function a Gaussian's standard deviation of 1.5 meV, which is four spacings of the lower half of the modes. The modes have Bose–Einstein statistics, and the structure is frozen at every temperature. Anharmonicity, the long free paths of sound waves, any electrons' heat and a film's interfaces are left out.", "known_error": "It usually reads low, and it failed its check on films. For about 55 bulk oxide glasses at room temperature, it gave a median 0.8 of the measured value, and 0.65 to 1.1 for eight in ten. About a quarter of those were measured as diffusivities, which we multiplied by our own heat capacities. For 19 oxide and nitride films the median was 0.8 too, but that range was 0.5 to 1.6, and it predicted the changes between one laboratory's films no better than assuming none. In–Zn and In–Ga–Zn oxides read 0.45 to 0.75, and no oxide of Hf or Zr could be checked. Other temperatures are nearly unchecked, and the cold values can be much lower still, as Si₃N₄'s was at 100 K.", "at_300_k_w_per_m_k": 0.845, "along_x_y_and_z_at_300_k_w_per_m_k": [0.898, 0.797, 0.84], "by_temperature_w_per_m_k": {"100 K": 0.41, "150 K": 0.576, "200 K": 0.693, "250 K": 0.779, "300 K": 0.845, "400 K": 0.937, "500 K": 0.996, "600 K": 1.03}}, "dielectric_response": {"method": "Perturbation theory in r²SCAN+rVV10 by our DFT code, on a shifted 2×2×2 mesh, with the ions' part from the harmonic modes at Γ. One soft mode can dominate that part in a cell.", "known_error": "These weren't themselves checked against measurements. In 356 oxide cells both constants were a median 2% above those of a method in VASP, whose static constant erred by about 25% against measured oxides. That one was 1.6 to 1.8 times too high for five of nine films with much La or Zr, and only 0.4 to 0.6 of the four highest measured constants, those of Nb₂O₅, SrTa₂O₆, LaLuO₃ and a bismuth borate.", "electronic_dielectric_constant": 2.16, "static_dielectric_constant": 4.04, "mean_born_charges_e": {"Al": 2.58, "O": -1.58, "P": 3.47, "Si": 3.16}}, "run_times": ["r²SCAN+rVV10 relaxation, perturbation theory with a field and Allen–Feldman sums in our DFT code (101 atoms): 698 s on 16 vCPUs (AMD EPYC)."]}